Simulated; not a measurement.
{"fragment": "SiCl4", "formula": "SiCl4", "covered_by": "O*, 15 in the cell, or 12.1 a nm²", "face": "tetragonal WSi₂(112)", "about": "Part of a network of reactions for the thermal atomic layer deposition of WSi2 on itself. The slab was cut from the crystal at rev-vdW-DF2's lattice (a = 3.226, c = 7.858 Å), and is 8.4 Å thick, with its lowest 57% of atoms held and Si outermost. In rev-vdW-DF2 it had the lowest surface energy of 19 endings of 9 low-index faces that aren't polar, each in its smallest cell, at chemical potentials midway between those of the film's equilibria with its two neighbouring solids. In rev-vdW-DF2's tests of this slab with Cl, CO and an adatom, a finer k-mesh than the energies' moved an energy of adsorption by up to 0.005 eV (0.3%), a wider cell (where the site was the same) by 0.04 eV (2.4%), and more held layers by 0.09 eV (5.5%), where the percentages are of those energies' mean size. Its outer atoms shift off their symmetric places, in patterns that lie within 0.02 eV a cell of one another. The film is taken to be this form of the crystal, though it may grow in another, or be amorphous.", "method": "Plane-wave PAW DFT in our DFT code. rev-vdW-DF2 made the structures and vibrations, from starts that learned potentials proposed, and r²SCAN+rVV10, optB88-vdW and RPBE are single points on those structures. optB88-vdW is close kin to rev-vdW-DF2, so their agreement shows little. RPBE has no dispersion, so it binds large fragments too weakly, to the slab and to each other. A star marks what is adsorbed. Energies are electronic, with no zero-point energy unless they say so. PET-MAD ran with D3 dispersion. The slab is W24Si60, with its lowest 48 atoms held, in a cell of 1.24 nm² by 27.5 Å, with a dipole correction. Its k-mesh is 2×2 shifted for structures and 3×3 for energies, which are extrapolated from a Gaussian smearing of 0.2 eV. Each energy had a search for lower electronic states. rev-vdW-DF2's also tested for a magnet, and the other methods have spin only where it found one. In a bond or a structure the slab's atoms are marked (s) and the layer's (l), and z is from the slab's highest atom under the layer alone. Atoms count as bonded within 1.22 times the sum of their covalent radii plus 0.1 Å, and hollows of different stacking aren't told apart. Wavenumbers are with the slab held still, so by the reduced mass the stretch of a bond to one of its atoms is too low, by up to about half where that atom is much the lighter. The layer is held still too, so the stretch of a heavy atom's bond to one of its light atoms can be several times too low. The layer's copies are spectators, and whatever the equation names is added to them. Every structure has that same count, which stay whole on the slab but are arranged anew, and its energy is taken against the layer alone, as its own search arranged it, which needn't be the lowest way. What is added can squeeze the spectators into the rest of a small cell, which can cost more than on a wide face at this coverage. Only a metal atom that is added, bare or in a complex, may bond to spectators, and not if one of its ligands is their like. Any other bond to one counts as another species, and so as another step. Whether such a layer would form, or last at a process's temperature, isn't tested here.", "the_layer_alone_in_rev-vdW-DF2": {"copies_by_their_bonds": {"O to 2 Si": 9, "O to 2 Si and 1 W": 6}, "copies_under_a_slab_atom": 3, "it_rebuilds_the_face": "It moves atoms of the slab by up to about 1.4 Å."}, "known_errors": ["Against 9 binding energies of H, O and small molecules on Ru, Rh and Ir, derived from measurements, the mean absolute error was 0.33 eV (29% of the mean size) in rev-vdW-DF2, 0.49 (43%) in r²SCAN+rVV10, 0.33 (29%) in optB88-vdW and 0.29 (25%) in RPBE. In rev-vdW-DF2, all of them were too strong. RPBE's error is mostly that of NH₃ and two alkanes, which it binds too weakly or not at all. In rev-vdW-DF2, 7 differences between them of over 0.2 eV (0.61 on average) were 25% off, and 100% had the right sign. So rev-vdW-DF2 missed our pass mark (0.2 eV and 25%, with differences under 50% off and 85% right in sign). Trends between faces are barely tested. No measured case had a halogen, a precursor or a large ligand, or was on Mo or a compound.", "That check is of clean faces. Among spectators only two values were checked, water's binding among O on Ru and CO's barrier to burning among O on Rh (with 0.44 of a layer, against the measured 0.5), and the mean absolute error was 0.18 eV (20% of the mean size) in rev-vdW-DF2, 0.33 (37%) in r²SCAN+rVV10, 0.18 (21%) in optB88-vdW and 0.27 (30%) in RPBE. These are too few for a pass.", "A lower arrangement may exist. A fragment that is no step's reactant has seldom had such a start.", "Of 161 random states and tops on covered faces, a search twice as long from another seed found one lower by over 0.1 eV for 29 (18%), by 1.12 eV at most, and only a higher one for 25. It found one for 1 of the 2 that had none.", "In 14 random cases with no spin in the narrower cells, VASP's r²SCAN+rVV10 gave the saddles' heights over their two ends within 0.008 eV of this program's on average (1.0% of their mean size), and 0.04 eV at worst."], "search": "The learned potential PET-MAD relaxed 112 starts, and then 64 changes to the lowest. The starts brought the free molecule down onto the layer or into a hole in it, or took its poses from the clean face, so a lower form may lie behind a barrier. Some were set aside, as one of the slab's atoms left its site (10 starts). Another learned potential relaxed the lowest again. DFT relaxed 3 of the proposed structures.", "reaction": "SiCl4(g) → SiCl4*", "its_energy_eV": {"covered": {"rev-vdW-DF2": -0.47, "r²SCAN+rVV10": -0.53, "optB88-vdW": -0.64, "RPBE": 0.27, "range": "0.91 eV, 191% of their mean size (0.17 eV without RPBE)", "signs": "differ, but only by RPBE's"}, "clean": {"rev-vdW-DF2": -0.41, "r²SCAN+rVV10": -0.43, "optB88-vdW": -0.52, "RPBE": 0.23}}, "rise_from_the_clean_face_eV": {"rev-vdW-DF2": -0.06, "r²SCAN+rVV10": -0.11, "optB88-vdW": -0.12, "RPBE": 0.04, "range": "0.16 eV, of values near zero (0.06 eV without RPBE)", "signs": "differ, but only by RPBE's"}, "in_rev-vdW-DF2": {"bonded": "no bond to the slab", "bonded_on_the_clean_face": "no bond to the slab", "bonds_to_the_slab_Å": "none, and the nearest contact is 3.34 Å", "own_bonds_Å": {"Cl1–Si2": 2.05, "Si2–Cl3": 2.03, "Si2–Cl4": 2.03, "Si2–Cl5": 2.05}, "bader_charge_e": 0.02, "bader_charges_e": {"Cl1": -0.71, "Si2": 2.86, "Cl3": -0.7, "Cl4": -0.71, "Cl5": -0.71}, "work_function_eV": {"the_layer_alone": 5.66, "with_it": 5.42}, "wavenumbers_cm-1": "12 16 30 39 47 62 141 145 205 208 210 392 565 583 596", "to_the_nearest_spectators_Å": ["Cl1–O(l) 3.31", "Cl5–O(l) 3.39", "Si2–O(l) 3.41"], "structure_Å": "Cl1 0.00 0.00 2.89; Si2 1.38 1.29 3.67; Cl3 3.18 0.36 3.86; Cl4 0.73 1.92 5.49; Cl5 1.59 2.94 2.46; O(l) -0.06 1.18 -0.20; O(l) 3.15 4.40 -0.17; O(l) 2.44 0.29 0.59"}, "doubts": ["Some of these results are doubtful; see the notes after them."], "notes_on_the_results": {"doubts": ["SiCl4*, with the layer, moves an atom of the slab by about 1.43 Å, so it doesn't simply lie on the face as that was cut."]}, "run_times": ["a search for a fragment's layers with the learned potential PET-MAD (113 atoms): 4,256 s on 16 vCPUs (AMD EPYC).", "anneals by molecular dynamics, and relaxations with a learned potential, and not DFT (99 atoms): 131 s on one shared H100.", "relaxations with a learned potential, and not DFT, 2 runs (99 to 104 atoms): 2 s each on one shared H100.", "rev-vdW-DF2 relaxation of a slab in our DFT code, 5 runs (99 to 104 atoms): 96 to 280 s each on 16 vCPUs (AMD EPYC, Intel Xeon).", "rev-vdW-DF2 single point on a slab in our DFT code, with a search for lower electronic states, 4 runs (99 to 104 atoms): 46 to 852 s each on 16 vCPUs (AMD EPYC, Intel Xeon).", "a search for a fragment's poses with the learned potential PET-MAD (89 atoms): 364 s on 16 vCPUs (AMD EPYC).", "a search for a fragment's poses among spectators with the learned potential PET-MAD (104 atoms): 933 s on 16 vCPUs (Intel Xeon).", "r²SCAN+rVV10 single point on a slab in our DFT code, with a search for lower electronic states, 2 runs (99 to 104 atoms): 147 to 189 s each on 16 vCPUs (AMD EPYC, Intel Xeon).", "optB88-vdW single point on a slab in our DFT code, with a search for lower electronic states, 2 runs (99 to 104 atoms): 38 to 50 s each on 16 vCPUs (AMD EPYC).", "RPBE single point on a slab in our DFT code, with a search for lower electronic states, 2 runs (99 to 104 atoms): 38 to 65 s each on 16 vCPUs (AMD EPYC, Intel Xeon).", "rev-vdW-DF2 force constants of an adsorbate by finite differences in our DFT code (104 atoms): 404 s on 16 vCPUs (AMD EPYC)."]}